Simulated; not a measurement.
{"formula": "Zr8C3ON4", "space_group": "R-3m", "property": "electric field gradients and quadrupole couplings", "method": {"name": "r²SCAN", "program": "dft", "known_error": "In our tests on 74 crystals, 83 quadrupole couplings of various elements lay typically 10% from the measured ones, and within 25% four times in five, though small ones can be far off."}, "notes": ["The gradients are for atoms at rest. Vzz is the tensor's principal value of largest size. A coupling is the size of eQVzz/h, for the isotope's tabulated quadrupole moment Q (Stone, IAEA, INDC(NDS)-0833, 2021). A site's number counts its element's sites in the structure's order.", "At Zr1, Zr2, C and O, a coarser mesh of k-points may change the gradient by up to a quarter, or by 0.04 × 10²¹ V/m² where it is small."], "caution": "Some of these results are doubtful; see the notes after them.", "values": {"sites": {"Zr1": {"Vzz_1e21_V_per_m2": 0.35, "asymmetry": 0.0, "isotope": "91Zr", "quadrupole_coupling_size_MHz": 1.49, "highest_NQR_line_MHz": 0.446}, "Zr2": {"Vzz_1e21_V_per_m2": 9.22, "asymmetry": 0.06, "isotope": "91Zr", "quadrupole_coupling_size_MHz": 39.2, "highest_NQR_line_MHz": 11.8}, "C": {"Vzz_1e21_V_per_m2": -0.2, "asymmetry": 0.67}, "O": {"Vzz_1e21_V_per_m2": 0.72, "asymmetry": 0.0, "isotope": "17O", "quadrupole_coupling_size_MHz": 0.443, "highest_NQR_line_MHz": 0.133}, "N1": {"Vzz_1e21_V_per_m2": -0.38, "asymmetry": 0.0, "Vzz_axis": "along c", "isotope": "14N", "quadrupole_coupling_size_MHz": 0.189, "highest_NQR_line_MHz": 0.142}, "N2": {"Vzz_1e21_V_per_m2": 0.6, "asymmetry": 0.29, "Vzz_axis": "at 66° to its shortest bond (to Zr)", "isotope": "14N", "quadrupole_coupling_size_MHz": 0.299, "highest_NQR_line_MHz": 0.246}}}, "structure": {"cell": {"a": 6.562, "c": 16.024}, "sites": [["Zr", "6c", 0, 0, 0.2495], ["Zr", "18h", 0.1614, 0.8386, 0.0826], ["C", "9d", 0.5, 0, 0.5], ["O", "3b", 0, 0, 0.5], ["N", "3a", 0, 0, 0], ["N", "9e", 0.5, 0, 0]], "relaxed_in": "r²SCAN", "starting_structure": "a calculated one from the Alexandria database"}, "ground_state": {"method": "r²SCAN", "program": "dft", "energy_above_hull_meV_per_atom": 20, "magnetic_order": "none"}, "notes_on_the_results": {"notes": ["At N2, a coarser mesh of k-points changes the gradient by 11%.", "By Löwdin's projections, N1's p orbital along the axis of Vzz holds 1.41 electrons, and the two across it 1.40 each on average; N2's p orbital along the axis of Vzz holds 1.42 electrons, and the two across it 1.43 each on average. These counts move charge from anions to cations, so they compare only between sites with like neighbours, and to about 0.03 electron. In our tests an imbalance of under 0.2 electron followed the gradient poorly."]}, "run_times": {"this_property": ["r²SCAN single point with electric field gradients (16 atoms, 1,024 k-points): 12 s on 16 vCPUs (AMD EPYC).", "r²SCAN single point with electric field gradients (16 atoms, 432 k-points): 18 s on 4 vCPUs (AMD EPYC).", "r²SCAN single point (16 atoms, 10×10×10 k-mesh): 22 s on 16 vCPUs (AMD EPYC).", "Together these used 10 vCPU-minutes."]}}